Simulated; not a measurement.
{"material": "amorphous Ge₄₇Te₅₃", "family": "selector and phase-change alloys", "design": {"base": "Te", "second": "Ge", "second_percent": 47, "third": null, "third_percent": 0, "fourth": null, "fourth_percent": 0}, "nominal_atomic_percent": {"Ge": 47.0, "Te": 53.0}, "method": "One cell of this glass, which learned potentials quenched from the melt and DFT then relaxed. One cell's values scatter about the glass's. The melts were cooled under a load, which was chosen to bring six trial glasses near their measured densities. So fast a quench leaves more disorder than a real glass has, and the composition may really crystallise or unmix. VASP then calculated the cells in r²SCAN+rVV10 at one k-point, without spin. A cell counts as relaxed if no force is over 0.15 eV/Å. A learned potential proposes how the ions follow a strain or a field, and directions in which it slides are pinned. That can leave one cell's modulus a fifth too high. The moduli are Voigt's averages, an upper bound. Neighbours are counted within 0.4 Å of the sum of their covalent radii but not across four-membered rings, and their means are over the atoms. The mean bond length averages each kind of bond's median. The formation energy is from the elements' crystals and molecules, whose runs had their own cutoff and k-meshes, with no correction. The electrons' responses are plain r²SCAN's. The spectrum is of independent electrons on a finer mesh, with the empty bands raised by HSE06's shift. Tauc's line is fitted where α is 100,000 to 400,000 per cm. The index is at 1550 nm, from that spectrum alone. The index leaves out the defects' absorption, below the Tauc gap or under 0.25 eV in r²SCAN. A nearly gapless cell's index can be a fifth from the others'.", "check_against_measurements": {"summary": "Against measurements on chalcogenide films and glasses, this method's mean error, and its root-mean-square error in a change, were: density 3% low and 4% (32 cases, and 1 with no value); Young's modulus 14% low and 20% (32 cases); index 7% high and 11% (18 cases); dielectric constant κ 4% high and 24% (8 cases, and 2 with no value); Tauc gap 22% low and 29% (27 cases). Over amorphous materials of all sorts, they were 1% high and 2% for 50 bond lengths, and 1% high and 13% for 53 coordination numbers. Between like materials the Tauc gap did no better than predicting no change. There were too few cases to judge dielectric constant κ. No formation energy or thermal conductivity was compared.", "properties": {"density": {"bar": "met", "least_change_taken_as_resolved": "10%"}, "Young's modulus": {"bar": "missed, with an error in a change of 20%, against a bar of 13% and 44% for predicting no change", "least_change_taken_as_resolved": "22%"}, "refractive index": {"bar": "missed, with an error in a change of 11%, against a bar of 3.5% and 22% for predicting no change", "least_change_taken_as_resolved": "13%"}, "mean bond length": {"bar": "missed, with an error in a change of 2.7% among films, against a bar of 2% and 22% for predicting no change", "least_change_taken_as_resolved": "4%"}, "mean coordination number": {"bar": "missed, with an error in a change of 13% (15% among films), against a bar of 10% and 69% for predicting no change", "least_change_taken_as_resolved": "17%"}}, "failed": {"Tauc gap, between like materials": "an error in a change of 29%, against a bar of 9% and 24% for predicting no change"}}, "atoms_in_the_cell": {"Ge": 47, "Te": 53}, "density_g_per_cm3": 5.484, "youngs_modulus_gpa": 26.533, "mean_coordination": 2.86, "mean_bond_length_angstrom": 2.709, "formation_energy_ev_per_atom": 0.06, "refractive_index": 4.556, "tauc_gap_ev": 0.54, "bulk_modulus_gpa": 22.328, "shear_modulus_gpa": 10.19, "hse06_gap_between_levels_at_gamma_ev": 0.473, "failures": ["It gave no response to a field. Its gap in r²SCAN is under 0.25 eV, which is too narrow for a finite field."], "structure_from_the_learned_potential": {"cubic_cell_side_angstrom": 14.509, "positions_angstrom": {"Ge": [[8.366, 0.206, 11.068], [6.173, 7.674, 12.19], [5.04, 8.132, 7.642], [1.006, 6.31, 11.71], [4.662, 1.735, 7.623], [12.187, 12.395, 8.205], [11.744, 0.165, 4.666], [4.123, 14.174, 8.988], [14.324, 6.789, 7.85], [10.558, 13.047, 12.191], [10.73, 11.563, 1.585], [0.536, 10.557, 1.164], [4.595, 13.275, 4.127], [3.716, 6.388, 1.997], [2.595, 12.617, 12.722], [5.778, 11.264, 10.244], [4.679, 2.463, 1.603], [6.474, 13.613, 0.151], [4.404, 5.216, 9.78], [13.537, 9.489, 4.225], [10.156, 3.601, 10.082], [6.198, 9.455, 4.037], [10.047, 1.759, 0.199], [5.075, 2.289, 11.676], [6.779, 4.913, 3.309], [10.8, 3.94, 3.144], [4.006, 13.912, 14.355], [2.633, 7.9, 5.959], [1.219, 4.142, 0.246], [8.915, 12.524, 6.687], [1.51, 11.484, 8.929], [12.103, 6.724, 9.665], [0.454, 1.155, 7.261], [9.05, 5.492, 3.973], [8.218, 10.549, 2.776], [11.995, 12.436, 3.555], [9.8, 8.269, 5.935], [11.391, 4.207, 6.084], [11.671, 6.106, 13.776], [7.145, 9.932, 0.59], [8.256, 1.975, 5.903], [4.161, 8.663, 13.189], [0.282, 5.561, 4.371], [9.504, 9.809, 10.522], [13.367, 3.964, 2.799], [13.745, 11.331, 11.437], [12.711, 3.883, 13.184]], "Te": [[9.6, 7.833, 3.093], [12.634, 6.66, 5.663], [1.497, 7.791, 3.462], [4.515, 9.791, 0.959], [9.77, 5.979, 10.981], [6.005, 2.779, 4.507], [9.818, 4.483, 0.693], [0.584, 9.308, 7.022], [12.731, 13.726, 10.633], [7.424, 1.425, 13.897], [2.301, 6.979, 13.928], [6.721, 8.655, 9.836], [13.464, 7.841, 11.772], [1.914, 14.04, 10.541], [9.039, 5.504, 6.6], [11.193, 9.065, 8.616], [5.965, 4.86, 0.842], [3.18, 10.347, 11.471], [7.263, 9.488, 6.479], [2.562, 3.946, 2.703], [7.024, 13.145, 2.672], [4.208, 11.765, 7.924], [12.26, 3.473, 8.515], [5.631, 5.521, 7.571], [6.817, 14.238, 6.364], [0.126, 11.973, 3.464], [1.743, 5.23, 6.573], [8.593, 12.224, 9.408], [13.667, 2.249, 0.589], [11.612, 13.596, 0.131], [0.331, 3.8, 11.595], [13.772, 6.085, 1.091], [0.153, 12.577, 13.792], [13.931, 1.533, 4.688], [11.386, 10.797, 5.477], [0.107, 12.945, 7.058], [9.779, 1.475, 3.385], [5.285, 6.874, 4.276], [7.532, 11.725, 13.217], [8.153, 7.883, 13.835], [11.339, 10.474, 12.475], [3.28, 1.849, 13.659], [5.635, 14.171, 11.164], [8.037, 2.339, 9.284], [12.542, 9.547, 1.402], [2.615, 7.128, 9.804], [3.828, 10.589, 4.357], [11.094, 2.093, 12.071], [5.904, 5.114, 11.93], [10.792, 0.052, 7.117], [3.162, 2.92, 9.744], [2.776, 1.059, 5.873], [2.843, 14.039, 2.122]]}}, "structure_relaxed_by_dft": {"cubic_cell_side_angstrom": 14.551, "positions_angstrom": {"Ge": [[8.652, 0.108, 10.523], [6.185, 7.671, 12.225], [5.029, 8.216, 7.705], [1.025, 6.338, 11.848], [4.727, 1.721, 7.702], [12.26, 12.48, 8.283], [11.819, 0.135, 4.514], [4.281, 14.17, 9.108], [14.307, 6.876, 7.835], [10.533, 13.21, 12.161], [10.691, 11.489, 1.503], [0.499, 10.574, 1.051], [4.568, 13.179, 4.251], [3.751, 6.359, 2.079], [2.63, 12.559, 12.841], [5.654, 11.179, 10.449], [4.659, 2.409, 1.626], [6.573, 13.65, 0.214], [4.419, 5.169, 9.854], [13.621, 9.523, 4.117], [10.099, 3.735, 10.004], [6.253, 9.383, 4.045], [10.022, 1.776, 0.282], [5.162, 2.293, 11.782], [6.796, 4.829, 3.334], [10.767, 3.958, 3.125], [4.08, 13.842, 14.472], [2.661, 7.993, 5.926], [1.097, 4.181, 0.312], [8.928, 12.558, 6.572], [1.548, 11.512, 8.924], [12.252, 6.693, 9.824], [0.517, 1.305, 7.104], [9.042, 5.557, 3.952], [8.311, 10.65, 2.863], [11.951, 12.388, 3.492], [9.869, 8.331, 5.914], [11.308, 4.258, 6.069], [11.634, 6.182, 13.75], [7.248, 10.055, 0.637], [8.382, 2.067, 6.152], [4.181, 8.648, 13.292], [0.178, 5.503, 4.452], [9.705, 9.68, 10.51], [13.292, 4.064, 2.757], [13.865, 11.545, 11.291], [12.63, 3.917, 13.121]], "Te": [[9.625, 7.903, 3.099], [12.602, 6.696, 5.648], [1.436, 7.675, 3.477], [4.599, 9.929, 0.927], [9.817, 6.104, 11.11], [6.162, 2.688, 4.586], [9.776, 4.569, 0.691], [0.603, 9.396, 6.984], [12.787, 13.967, 10.648], [7.323, 1.552, 14.373], [2.288, 7.004, 14.093], [6.764, 8.719, 9.861], [13.544, 7.916, 11.947], [2.078, 14.038, 10.692], [8.992, 5.554, 6.589], [11.425, 8.987, 8.617], [5.929, 4.825, 0.895], [3.026, 10.253, 11.573], [7.291, 9.463, 6.506], [2.51, 3.954, 2.697], [6.982, 13.158, 2.767], [4.323, 11.726, 8.055], [12.238, 3.596, 8.496], [5.459, 5.548, 7.541], [6.87, 14.351, 6.468], [0.063, 12.035, 3.329], [1.522, 5.12, 6.681], [8.613, 12.129, 9.281], [13.499, 2.301, 0.597], [11.453, 13.669, 0.143], [0.294, 3.825, 11.652], [13.716, 6.152, 1.11], [0.126, 12.647, 13.752], [14.048, 1.477, 4.472], [11.532, 10.796, 5.519], [0.161, 13.073, 7.114], [9.844, 1.448, 3.253], [5.335, 6.816, 4.366], [7.7, 11.808, 13.298], [8.096, 7.886, 13.979], [11.476, 10.669, 12.359], [3.317, 1.757, 13.733], [5.956, 14.298, 11.224], [7.916, 2.569, 9.044], [12.563, 9.524, 1.313], [2.623, 7.067, 9.894], [3.832, 10.421, 4.518], [10.902, 2.184, 12.018], [6.035, 5.082, 11.948], [10.886, 0.014, 7.008], [3.202, 2.854, 9.878], [2.882, 1.052, 5.875], [2.936, 14.058, 2.223]]}}, "run_times": ["melt and quench on a learned NEP in LAMMPS, and an anneal on PET-MAD-S 1.6, 6 runs (100 atoms): 1,084 to 1,390 s each on 4 vCPUs (AMD EPYC, Intel Xeon).", "r²SCAN+rVV10 relaxation in VASP, 6 runs (100 atoms): 621 to 881 s each on 16 vCPUs (AMD EPYC, Intel Xeon).", "r²SCAN response to a field in VASP, with no result, 3 runs: 65 to 154 s each on 16 vCPUs (AMD EPYC, Intel Xeon).", "r²SCAN+rVV10 elastic constants in VASP, 5 runs (100 atoms): 670 to 1,339 s each on 16 vCPUs (AMD EPYC, Intel Xeon).", "HSE06 levels in VASP, 4 runs (100 atoms): 157 to 227 s each on 16 vCPUs (AMD EPYC, Intel Xeon).", "r²SCAN optical spectrum in VASP, 4 runs (100 atoms): 340 to 856 s each on 16 vCPUs (AMD EPYC, Intel Xeon).", "r²SCAN response to a field in VASP (100 atoms): 3,559 s on 16 vCPUs (AMD EPYC).", "r²SCAN+rVV10 force constants in VASP (100 atoms): 841 s on 16 vCPUs (AMD EPYC).", "r²SCAN+rVV10 elastic constants in VASP, with no result: 247 s on 16 vCPUs (Intel Xeon)."]}